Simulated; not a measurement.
{"formula": "MnFeP4O12", "space_group": "C2/c", "property": "dielectric response", "method": {"name": "r²SCAN+U (U = 1.7 eV on Mn and 2.5 eV on Fe) finite displacements for the vibrations and the Born charges, by forces and Berry phases, and HSE06 perturbation theory for the electronic permittivity, at 0 K, in its magnetic order", "program": "dft", "known_error": "In our tests of this method on magnetic insulators in which HSE06 gave a value, most of them with a U, the electronic permittivity was typically 5% from the measured one (12 crystals, whose mean errors reached 10%), and the static one typically 7% (15, many measured at room temperature, whose mean errors reached 21%)."}, "notes": ["Perturbation theory here doesn't take r²SCAN with spin, so the electronic permittivity is HSE06's, on the same structure.", "The indices and the reflectance, at normal incidence, hold well below the gap and above the vibrations, and the polarisability is by Clausius and Mossotti's relation. A single permittivity is a mean over directions, and the single index and the reflectance follow from the mean electronic permittivity. The principal indices are listed lowest first, and the birefringence is their spread.", "Tensors have x along a and y in the plane of a and b, and a Born tensor is that of the atom at its site's listed position, with a row for each direction of the field. An element's sites are numbered in the structure's order.", "The listed frequencies are harmonic, at Γ and transverse, with each degenerate set given once. Stability away from Γ wasn't calculated.", "The remaining notes are on the crystal's structure and ground state.", "In our tests on oxides, the gap in r²SCAN with a U missed measured ones by 0.5 eV on average, and was about as often too wide as too narrow.", "r²SCAN+U can choose the wrong magnetic order, or give one to a crystal that really has none."], "values": {"static_permittivity": 6.02, "electronic_permittivity": 2.62, "ionic_permittivity": 3.41, "refractive_index": 1.62, "principal_refractive_indices": [1.608, 1.616, 1.628], "birefringence": 0.02, "reflectance_below_the_gap": 0.056, "electronic_polarisability_Å3_per_formula_unit": 18.6, "static_permittivity_tensor": [[6.06, 0, 0.51], [0, 6.17, 0], [0.51, 0, 5.84]], "electronic_permittivity_tensor": [[2.59, 0, 0], [0, 2.65, 0], [0, 0, 2.61]], "born_charges_e": [{"site": "Mn", "mean": 2.62, "tensor": [[2.57, 0, -0.14], [0, 2.69, 0], [0.08, 0, 2.61]]}, {"site": "Fe", "mean": 2.42, "tensor": [[2.27, -0.01, -0.24], [-0.14, 2.4, 0.18], [-0.34, 0.59, 2.59]]}, {"site": "P1", "mean": 3.61, "tensor": [[3.51, 0.2, 0.16], [-0.34, 3.88, 0.29], [0.16, -0.37, 3.44]]}, {"site": "P2", "mean": 3.67, "tensor": [[3.53, -0.64, 0.41], [-0.01, 3.77, 0.17], [0.3, 0.35, 3.72]]}, {"site": "O1", "mean": -1.5, "tensor": [[-1.2, -0.46, 0.3], [-0.38, -1.91, 0.51], [0.24, 0.58, -1.38]]}, {"site": "O2", "mean": -1.61, "tensor": [[-1.99, -0.1, 0.31], [-0.33, -1.32, 0.41], [0.34, 0.21, -1.51]]}, {"site": "O3", "mean": -1.74, "tensor": [[-1.59, 0.73, -0.54], [0.8, -2.04, 0.85], [-0.53, 0.78, -1.59]]}, {"site": "O4", "mean": -1.74, "tensor": [[-1.43, 0.72, -0.65], [0.6, -1.93, 0.9], [-0.58, 0.95, -1.86]]}, {"site": "O5", "mean": -1.65, "tensor": [[-2.18, -0.58, 0.05], [-0.43, -1.47, 0.35], [-0.09, 0.24, -1.29]]}, {"site": "O6", "mean": -1.57, "tensor": [[-1.07, 0.23, 0.15], [0.25, -1.53, -0.75], [0.29, -0.85, -2.12]]}], "infrared_active_frequencies_cm-1": [84, 94, 118, 123, 127, 149, 152, 159, 177, 178, 200, 203, 210, 220, 226, 237, 252, 256, 291, 302, 311, 321, 322, 328, 367, 368, 386, 395, 455, 457, 490, 499, 519, 519, 529, 553, 571, 577, 704, 706, 724, 735, 992, 1007, 1017, 1025, 1092, 1107, 1109, 1111, 1261, 1261, 1273, 1312], "permittivity_that_each_adds": [0.07, 0.01, 0.05, 0.02, 0.01, 0.27, 0.04, 0.04, 0.12, 0.03, 0.07, 0.06, 0.19, 0.01, 0.38, 0.28, 0.25, 0.01, 0.0, 0.12, 0.03, 0.01, 0.04, 0.01, 0.01, 0.02, 0.02, 0.01, 0.02, 0.02, 0.18, 0.21, 0.03, 0.02, 0.07, 0.01, 0.01, 0.0, 0.0, 0.04, 0.03, 0.01, 0.17, 0.02, 0.04, 0.14, 0.05, 0.0, 0.01, 0.0, 0.01, 0.02, 0.09, 0.03], "other_optical_frequencies_cm-1": [54, 62, 82, 102, 115, 137, 141, 158, 165, 179, 195, 203, 207, 218, 237, 268, 273, 310, 328, 333, 339, 375, 376, 394, 407, 420, 434, 444, 446, 497, 526, 558, 560, 592, 601, 653, 671, 777, 802, 908, 908, 1045, 1053, 1063, 1071, 1132, 1154, 1255, 1269, 1296, 1318], "highest_polar_longitudinal_frequency_cm-1": 1358}, "structure": {"cell": {"a": 12.066, "b": 8.459, "c": 10.008, "beta": 119.17}, "sites": [["Mn", "4e", 0, 0.5479, 0.25], ["Fe", "4c", 0.25, 0.25, 0], ["P", "8f", 0.0086, 0.232, 0.476], ["P", "8f", 0.194, 0.0043, 0.6977], ["O", "8f", 0.0393, 0.3722, 0.4135], ["O", "8f", 0.0471, 0.2538, 0.9193], ["O", "8f", 0.0826, 0.1183, 0.163], ["O", "8f", 0.1342, 0.1271, 0.5594], ["O", "8f", 0.2031, 0.4207, 0.8183], ["O", "8f", 0.2285, 0.0808, 0.8453]], "relaxed_in": "r²SCAN+U (U = 1.7 eV on Mn and 2.5 eV on Fe)", "starting_structure": "a guess, made by putting other elements into another crystal's structure, and relaxing or resizing it with learned potentials"}, "ground_state": {"method": "r²SCAN+U", "program": "dft", "energy_above_hull_meV_per_atom": 0, "magnetic_order": "antiferromagnetic"}, "notes_on_the_results": {"notes": ["Of the 3.41 that the ions add to the mean permittivity, 0.38 comes from the vibration at 226 cm⁻¹ (kinetic energy 53% Fe, 27% O and 18% Mn), 0.28 from that at 237 cm⁻¹ (50% O, 25% Mn and 19% Fe) and 0.27 from that at 149 cm⁻¹ (41% O, 35% Mn and 17% Fe). The polar vibrations' mean frequency, weighted by what each adds and taken over inverse squares, is 245 cm⁻¹. That leaves out those under 118 cm⁻¹, which together add only 0.08.", "The lowest optical vibration's kinetic energy is 95% O, and the highest one's 59% O and 41% P.", "The structure's symmetry forbids piezoelectricity.", "For comparison, the crystal was relaxed again and calculated wholly in PBEsol, with a U of 3.5 eV on Fe and 3.9 eV on Mn. Its volume there is 0.7% larger. Its gap on the k-mesh is then 3.57 eV. That gives a mean electronic permittivity of 2.85 and a static one of 6.55, with the lowest vibration at 52 cm⁻¹. That relaxation, and any run in PBEsol with phonons or Berry phases, count in this record's times, but not in its values."]}, "run_times": {"this_property": ["r²SCAN+U finite-difference Γ-point phonons with their ground state (72 atoms, 18 k-points, spin-polarised): 2.0 h on 16 vCPUs (Intel Xeon).", "r²SCAN+U single point with Berry-phase polarisation, 55 runs (72 atoms, 18 k-points, spin-polarised): 17 s to 3.5 min each on 16 vCPUs, summing to 81 min.", "HSE06 single point (72 atoms, 4 k-points, spin-polarised): 27 min on 16 vCPUs (Intel Xeon).", "HSE06 DFPT permittivity and Born charges with their ground state (72 atoms, 4 k-points, spin-polarised): 80 min on 32 vCPUs (Intel Xeon).", "PBEsol+U single point, 3 runs (72 atoms, spin-polarised): from 11 s (18 k-points) to 56 s (48 k-points) on 16 vCPUs, summing to 85 s.", "PBEsol+U search for the lowest filling of the orbitals (72 atoms, 4 k-points, spin-polarised, light settings): 87 s on 16 vCPUs (Intel Xeon).", "PBEsol+U relaxation (72 atoms, 18 k-points, spin-polarised, 9 steps): 34 s on 16 vCPUs (AMD EPYC).", "PBEsol+U single point with band energies, 2 runs (72 atoms, 48 k-points, spin-polarised): 64 s (bands at 16 k-points) and 1.8 min (bands at 27 k-points) on 16 vCPUs (Intel Xeon).", "PBEsol+U DFPT Γ-point phonons, permittivity and Born charges with their ground state (72 atoms, 18 k-points, further k-points of its own for the field's response, spin-polarised): 35 min on 16 vCPUs (AMD EPYC).", "Together these used 114 vCPU-hours."]}}